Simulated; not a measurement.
{"material": "amorphous Tm₂O₃ on monolayer MoSe₂", "family": "amorphous insulators on monolayer channels", "design": {"channel": "MoSe2", "host": "Tm", "guest": null, "share": 0.4, "nitrogen": 0}, "what": "band alignment of amorphous Tm₂O₃ and monolayer MoSe₂, as the mean of 15 stacks", "method": "A stack is periodic, with one perfect trigonal prismatic sheet of 12 formula units between the two faces of a film of the insulator. The film was melted and quenched alone by the learned potential PET-MAD, with every mass set to 25 u, and four hydrogens on each face, which extra anions balance (two H₂O in an oxide). Restraints kept it within 21 Å, the anions apart, and each hydrogen on an anion near its face. That potential, with D3's dispersion, laid the sheet on the film and set the stack's height. Then r²SCAN+rVV10 relaxed its atoms for up to about eight steps at Γ, and r²SCAN at one other k-point lined up the sheet and the film's middle by the potentials at their atoms. The insulator's edges are medians over 4 cells of the glass alone, which PET-MAD quenched and r²SCAN relaxed. They are from PBE0 with 1/ε∞ of exact exchange, in one snapshot of PET-MAD's zero-point and 300 K vibrations. The sheet is cut from the 2H crystal, as r²SCAN+rVV10 relaxes that. Its edges are the free sheet's in HSE06, each moved as spin–orbit coupling moves r²SCAN's. The code is our DFT code, but for the crystal, the spin–orbit shifts and the glass's ε∞, which are VASP's. VASP is version 6.6.1, in our patched build r9 for the channel, and its unpatched build for the permittivity. Stacks and cells of the glass are tested by their structures, with limits of our own, and those that fail are left out of the means. A stack fails if its film flew apart in the melt, if its film is polarised, if it holds a molecule of N₂, or if it partly crystallised. A cell of the glass fails for either of the last two reasons, and also counts as partly crystallised if neighbouring cations' bond-order vectors q₆ overlap by over 0.5 on average. One with a bond between two anions is also run in r²SCAN on 2×2×2 k-points, and fails unless it has a gap of at least 0.5 eV there. Any that fail several tests are counted under only one. The method's own check against measurements was made without these tests. A film counts as polarised if its ions' formal charges, such as −2 for O, add up to a dipole of over 15 e Å, or if its potential varies by over 1 eV with depth. That potential is r²SCAN's at the atoms, less the bulk glass's, averaged over each of six layers 3 Å deep, and without the part that the two surfaces share in the median of this design's films. The optical permittivity is from r²SCAN in VASP.", "check_against_measurements": {"summary": "This method failed its check, against 20 barriers for holes by photoemission on MoS₂ and WS₂ of one or more layers. A change of insulator was 1.31 eV off (root mean square), where 0.5 was allowed and predicting no change gives 1.28. The values were 1.0 eV off, and the worst, one each of TiO₂ and ZnO, 2.5 eV. Three changes of channel on silica were 0.95 eV off, against 0.57. Six conduction edges by internal photoemission were from 0.4 eV too low to 1.4 eV too high. These figures are from before hydrogen was tethered to the anions in the melt. The channel's gap, which the barrier for electrons subtracts, is unchecked, as are the density, the permittivity and the bonds.", "properties": {}}, "known_limit": "Where our DFT code holds a lanthanide's 4f shell in the core, it uses pslibrary's PAW files with an added f projector. That projector was set by agreement with VASP, so a repeat in VASP isn't wholly independent.", "caveats": ["A stack has a gap if r²SCAN gives it over 0.3 eV at its one k-point. The others are averaged in, and the mean is unsound if they are the majority.", "The learned potential treated Tm as Lu. DFT has Tm with its 4f shell in the core, so the edges leave out any 4f levels.", "By our own rule, a cell is partly crystallised if its cations' strongest Bragg peak is over half a perfect crystal's. Glassy ones have 0.15 to 0.4 of it, and some lie between.", "The hybrid's gaps of these glasses can miss those of real films by about 2 eV either way. Silica's is 9.9 eV against a measured 8.9 (Afanas'ev and Stesmans, 2000).", "The quick quench leaves defects in some films, such as molecules of water, or silicon with under four anions."], "caution": "Some of these results are doubtful; see the notes after them.", "percent_of_stacks_with_a_gap": 100.0, "channel_gap_ev": 1.799, "values": {"electron_barrier_ev": 2.701, "hole_barrier_ev": 0.903, "insulator_gap_ev": 5.403, "density_g_cm3": 8.898, "optical_permittivity": 3.731}, "standard_errors_of_sampling": {"electron_barrier_ev": 0.169, "hole_barrier_ev": 0.104, "insulator_gap_ev": 0.145, "density_g_cm3": 0.068, "optical_permittivity": 0.022}, "standard_deviation_between_stacks_ev": 0.312, "with_the_glass_edges_from": {"r2scan": {"electron_barrier_ev": 2.117, "hole_barrier_ev": -0.096}, "hse06": {"electron_barrier_ev": 2.447, "hole_barrier_ev": 0.565}, "dielectric_dependent_pbe0_at_rest": {"electron_barrier_ev": 2.835, "hole_barrier_ev": 1.072}}, "tests_of_the_structures": {"stacks": {"calculated": 16, "passed": 15, "partly_crystallised": 1}, "cells_of_the_glass": {"calculated": 6, "passed": 4, "partly_crystallised": 2}}, "estimate_for_four_sheets": {"how": "No such stack was calculated. Four free sheets' edges are placed by the potentials at their outermost sheet's atoms, in the monolayer's line-up. They are from a 6×6 k-mesh, which can widen the gap by about 0.1 eV.", "electron_barrier_ev": 2.74, "hole_barrier_ev": 1.124, "channel_gap_ev": 1.539}, "definitions": "The barrier for holes is the channel's valence edge less the insulator's, and that for electrons is the insulator's conduction edge less the channel's. By our own rule, the glass's valence edge passes over one filled level for every 20 anions, which in oxides usually puts it 0.2 to 0.7 eV under the highest, and with nitrogen can put it further. Its conduction edge passes over up to as many empty levels that are spread over fewer than ten atoms.", "notes_on_the_results": {"caveats": ["The barriers rest on the dipoles of the film's faces, which the potential and the assumed amount of hydrogen set, and the standard errors leave that out. The potential feels no long-range field, and nothing keeps a film unpolarised. So a stack's barriers are for the film's middle, between faces whose own can differ by up to 1 eV in the stacks that count. An insulator that is grown on a sheet may meet it quite differently, and its screening of the sheet's gap isn't included."]}, "run_times": ["r²SCAN and HSE06 on the channel in our DFT code, 2 runs (3 to 12 atoms): 10 to 58 s each on 16 vCPUs (AMD EPYC).", "melt, quench and vibrations of the glass with PET-MAD, 6 runs (100 atoms): 1,040 to 2,305 s each on 4 vCPUs (AMD EPYC, Intel Xeon).", "r²SCAN relaxation of the glass in our DFT code, 6 runs (100 atoms): 101 to 878 s each on 16 vCPUs (AMD EPYC, Intel Xeon).", "levels of the glass in our DFT code, once with HSE06 and twice with dielectric-dependent PBE0, 6 runs (100 atoms): 205 to 472 s each on 16 vCPUs (AMD EPYC, Intel Xeon).", "melt and quench of the film with PET-MAD, 16 runs (127 atoms): 1,389 to 2,762 s each on 4 vCPUs (AMD EPYC).", "relaxation of the sheet on the film with PET-MAD and D3, 16 runs (163 atoms): 242 to 741 s each on 4 vCPUs (AMD EPYC, Intel Xeon).", "r²SCAN+rVV10 relaxation of the stack in our DFT code, 16 runs (163 atoms): 78 to 341 s each on 16 vCPUs (AMD EPYC, Intel Xeon)."]}